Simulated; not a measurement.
{"material": "amorphous B₀.₆Nb₀.₄O₁.₉ on InGaSb₂", "family": "amorphous insulators on silicon, germanium and other cubic channels", "design": {"channel": "InGaSb2", "host": "B", "guest": "Nb", "share": 0.4, "nitrogen": 0}, "what": "one periodic stack of amorphous B₀.₆Nb₀.₄O₁.₉ and InGaSb₂(001), with two interfaces", "formula": "Ga24In24Nb25B37O130Sb40", "method": "A stack is periodic, with two abrupt interfaces on InGaSb₂(001), and has no native oxide, interlayer, hydrogen or fixed charge. Both of the channel's faces end in Ga and In. The insulator has just enough extra anions to take the electrons of the faces' cut bonds. The channel is an unstrained, ordered cell of eight atoms, and not a random alloy. The insulator was melted and quenched between the faces by the learned potential PET-MAD, with every mass set to 25 u, under restraints that keep the channel whole, its back bonds free of anions, the anions apart and the film unpolarised. Then r²SCAN relaxed it for up to about eight steps at one k-point, with the channel's inner planes held, and lined up the two sides by the potentials at their atoms. The insulator's edges are medians over 6 cells of the glass alone, which PET-MAD quenched and r²SCAN relaxed. They are from PBE0 with 1/ε∞ of exact exchange, in one snapshot of PET-MAD's zero-point and 300 K vibrations. The channel's edges are HSE06's at r²SCAN's lattice, with the valence edge raised as spin–orbit coupling raises r²SCAN's. The code is our DFT code, but for the channel's lattice and spin–orbit shift and the glass's ε∞, which are VASP's.", "check_against_measurements": {"summary": "This method failed its check, against internal photoemission from one group on 12 channels and photoemission from seven groups on silicon. Between channels, a change in the insulator's conduction edge over the channel's valence edge was 0.68 eV off (root mean square), where 0.5 was allowed and predicting no change gives 0.70. A change of insulator was 0.69 eV off for electrons, against 0.64, and 0.87 for holes, against 0.92. Without silica, both were about twice as far off as predicting no change. Against internal photoemission, the conduction edges of insulators other than silica lay 0.5 eV too low on silicon, on average, and 0.5 eV too high on germanium. Barriers for holes were 0.7 eV too high on average, and Al₂O₃'s and HfO₂'s on silicon 0.9 to 2.3 eV too high. Nine of the alloy channels weren't compared, SiGe among them. The channel's gap, which the barrier for electrons subtracts, is unchecked, as are the density, the permittivity and the bonds.", "properties": {}}, "caveats": ["The potential feels no long-range field, and it sets where the ions near the interface end up, and so the interface's dipole. Melting eight pairs again in r²SCAN moved their mean barriers by up to 0.7 eV, and the standard errors leave that out.", "A stack has a gap if r²SCAN gives it over 0.3 eV at its one k-point. The others are averaged in, and the mean is unsound if they are the majority.", "By our own rule, a cell is partly crystallised if its cations' strongest Bragg peak is over half a perfect crystal's. Glassy ones have 0.15 to 0.4 of it, and some lie between.", "The hybrid's gaps of these glasses can miss those of real films by about 2 eV either way. Silica's is 9.9 eV against a measured 8.9 (Afanas'ev and Stesmans, 2000)."], "caution": "Some of these results are doubtful; see the notes after them.", "this_stack": {"electron_barrier_ev": 1.046, "hole_barrier_ev": 5.085, "r2scan_gap_at_one_k_point_ev": 0.207}, "mean_of_all_stacks": {"electron_barrier_ev": 1.807, "hole_barrier_ev": 4.324, "percent_with_a_gap": 90.0}, "partly_crystallised": false, "strongest_bragg_peak_of_the_cations": 0.17, "mean_atom_of_the_channel_faces": {"bonds_to_insulator_anions": 2.312, "bonds_to_insulator_cations": 0.0, "bonds_along_the_face": 0.0, "share_with_under_four_bonds": 0.0}, "largest_force_left_ev_angstrom": 0.534, "quench_ps": 13.8, "structure_from_learned_potential": {"lattice_angstrom": [[12.697, 0.0, 0.0], [0.0, 12.697, 0.0], [0.0, 0.0, 37.11]], "sites_fractional": [["Ga", 0.9974, 0.9717, 0.4347], ["In", 0.2624, 0.264, 0.4214], ["Ga", 0.0017, 0.5052, 0.4231], ["In", 0.206, 0.6996, 0.4343], ["Ga", 0.5443, 0.0466, 0.4233], ["In", 0.778, 0.2739, 0.4088], ["Ga", 0.5172, 0.5371, 0.4308], ["In", 0.734, 0.74, 0.4313], ["Sb", 0.1122, 0.3721, 0.3819], ["Sb", 0.3932, 0.1293, 0.3829], ["Sb", 0.1222, 0.8653, 0.3892], ["Sb", 0.3784, 0.6308, 0.3879], ["Sb", 0.6129, 0.3948, 0.3837], ["Sb", 0.9023, 0.1122, 0.3837], ["Sb", 0.6183, 0.8774, 0.3874], ["Sb", 0.8785, 0.6318, 0.3846], ["Ga", 0.0016, 0.2461, 0.3408], ["In", 0.2508, 0.9971, 0.3443], ["Ga", 0.0008, 0.7535, 0.3434], ["In", 0.253, 0.5003, 0.3432], ["Ga", 0.5048, 0.2571, 0.3416], ["In", 0.7529, 0.0013, 0.3431], ["Ga", 0.4968, 0.7514, 0.3442], ["In", 0.7541, 0.5058, 0.3409], ["Sb", 0.1164, 0.125, 0.2994], ["Sb", 0.3836, 0.375, 0.2994], ["Sb", 0.1164, 0.625, 0.2994], ["Sb", 0.3836, 0.875, 0.2994], ["Sb", 0.6164, 0.125, 0.2994], ["Sb", 0.8836, 0.375, 0.2994], ["Sb", 0.6164, 0.625, 0.2994], ["Sb", 0.8836, 0.875, 0.2994], ["Ga", 0.0, 0.0, 0.2566], ["In", 0.25, 0.25, 0.2566], ["Ga", 0.0, 0.5, 0.2566], ["In", 0.25, 0.75, 0.2566], ["Ga", 0.5, 0.0, 0.2566], ["In", 0.75, 0.25, 0.2566], ["Ga", 0.5, 0.5, 0.2566], ["In", 0.75, 0.75, 0.2566], ["Sb", 0.1164, 0.375, 0.2138], ["Sb", 0.3836, 0.125, 0.2138], ["Sb", 0.1164, 0.875, 0.2138], ["Sb", 0.3836, 0.625, 0.2138], ["Sb", 0.6164, 0.375, 0.2138], ["Sb", 0.8836, 0.125, 0.2138], ["Sb", 0.6164, 0.875, 0.2138], ["Sb", 0.8836, 0.625, 0.2138], ["Ga", 0.0, 0.25, 0.1711], ["In", 0.25, 0.0, 0.1711], ["Ga", 0.0, 0.75, 0.1711], ["In", 0.25, 0.5, 0.1711], ["Ga", 0.5, 0.25, 0.1711], ["In", 0.75, 0.0, 0.1711], ["Ga", 0.5, 0.75, 0.1711], ["In", 0.75, 0.5, 0.1711], ["Sb", 0.1164, 0.125, 0.1283], ["Sb", 0.3836, 0.375, 0.1283], ["Sb", 0.1164, 0.625, 0.1283], ["Sb", 0.3836, 0.875, 0.1283], ["Sb", 0.6164, 0.125, 0.1283], ["Sb", 0.8836, 0.375, 0.1283], ["Sb", 0.6164, 0.625, 0.1283], ["Sb", 0.8836, 0.875, 0.1283], ["Ga", 0.9973, 0.0032, 0.0874], ["In", 0.2534, 0.2471, 0.0843], ["Ga", 0.0018, 0.4998, 0.0858], ["In", 0.2472, 0.7507, 0.0865], ["Ga", 0.4978, 0.0039, 0.0866], ["In", 0.7477, 0.2506, 0.0836], ["Ga", 0.5033, 0.4933, 0.0845], ["In", 0.7462, 0.7514, 0.0868], ["Sb", 0.1199, 0.3803, 0.0417], ["Sb", 0.4089, 0.1433, 0.0451], ["Sb", 0.1182, 0.8854, 0.0473], ["Sb", 0.3727, 0.6147, 0.0455], ["Sb", 0.6043, 0.3585, 0.0394], ["Sb", 0.8725, 0.1086, 0.043], ["Sb", 0.6224, 0.8837, 0.045], ["Sb", 0.8745, 0.6196, 0.047], ["Ga", 0.0143, 0.2226, 0.0101], ["In", 0.273, 0.0089, 0.0112], ["Ga", 0.9783, 0.7666, 0.0135], ["In", 0.2574, 0.495, 0.9931], ["Ga", 0.5779, 0.2221, 0.9776], ["In", 0.7465, 0.9877, 0.9898], ["Ga", 0.4683, 0.7768, 0.0164], ["In", 0.7321, 0.5003, 0.0032], ["Nb", 0.7314, 0.6808, 0.8625], ["Nb", 0.6842, 0.1604, 0.4812], ["Nb", 0.3431, 0.1258, 0.9172], ["B", 0.3151, 0.4931, 0.861], ["O", 0.757, 0.2329, 0.6698], ["Nb", 0.24, 0.5009, 0.586], ["O", 0.93, 0.9929, 0.9403], ["Nb", 0.9673, 0.3005, 0.7973], ["O", 0.0605, 0.8579, 0.946], ["Nb", 0.7177, 0.4134, 0.8321], ["O", 0.5749, 0.8567, 0.6364], ["O", 0.6896, 0.9293, 0.9381], ["Nb", 0.1232, 0.1615, 0.4941], ["O", 0.167, 0.7514, 0.8477], ["B", 0.8586, 0.362, 0.4723], ["O", 0.7152, 0.4714, 0.7856], ["B", 0.1412, 0.099, 0.9586], ["O", 0.3105, 0.191, 0.7895], ["O", 0.3016, 0.7707, 0.4721], ["Nb", 0.9525, 0.7613, 0.7642], ["B", 0.989, 0.0573, 0.9183], ["O", 0.2635, 0.8008, 0.9286], ["Nb", 0.974, 0.025, 0.8361], ["O", 0.8003, 0.4083, 0.7119], ["Nb", 0.0283, 0.4269, 0.5266], ["O", 0.2172, 0.8734, 0.7866], ["O", 0.978, 0.1683, 0.8172], ["O", 0.541, 0.0562, 0.4754], ["O", 0.1501, 0.0218, 0.7536], ["B", 0.1254, 0.9434, 0.7846], ["O", 0.7775, 0.75, 0.6573], ["O", 0.4767, 0.1601, 0.8932], ["B", 0.4188, 0.3874, 0.4677], ["O", 0.4097, 0.3073, 0.828], ["O", 0.0608, 0.3844, 0.828], ["B", 0.8094, 0.1776, 0.6429], ["O", 0.0709, 0.686, 0.9864], ["Nb", 0.6953, 0.0061, 0.7214], ["O", 0.4912, 0.4648, 0.4727], ["O", 0.4894, 0.7418, 0.9666], ["O", 0.985, 0.38, 0.6391], ["O", 0.8565, 0.4537, 0.9659], ["O", 0.5137, 0.3935, 0.9126], ["O", 0.6018, 0.6432, 0.4542], ["O", 0.6513, 0.7636, 0.7053], ["O", 0.6543, 0.6447, 0.9892], ["B", 0.5738, 0.6656, 0.7935], ["B", 0.3157, 0.2646, 0.8171], ["O", 0.4382, 0.2149, 0.9648], ["O", 0.9537, 0.2807, 0.9667], ["O", 0.6584, 0.1415, 0.43], ["O", 0.1114, 0.7037, 0.7496], ["B", 0.9572, 0.2901, 0.6545], ["O", 0.1424, 0.4243, 0.6109], ["O", 0.907, 0.7578, 0.612], ["O", 0.2222, 0.5965, 0.9507], ["B", 0.0041, 0.677, 0.5186], ["O", 0.0069, 0.5294, 0.701], ["O", 0.8134, 0.7338, 0.4782], ["O", 0.2145, 0.4764, 0.8482], ["Nb", 0.0714, 0.6593, 0.6981], ["O", 0.2704, 0.1009, 0.8792], ["O", 0.7149, 0.5959, 0.7221], ["O", 0.0336, 0.0686, 0.4677], ["O", 0.8972, 0.4008, 0.4401], ["B", 0.4813, 0.9886, 0.4968], ["O", 0.0273, 0.6938, 0.8086], ["O", 0.4727, 0.6321, 0.7921], ["O", 0.7161, 0.8331, 0.864], ["O", 0.8308, 0.8255, 0.7843], ["O", 0.1818, 0.6328, 0.5934], ["O", 0.3536, 0.4901, 0.6861], ["O", 0.9733, 0.2863, 0.6926], ["B", 0.4434, 0.475, 0.9094], ["Nb", 0.1791, 0.7352, 0.7963], ["O", 0.4103, 0.3094, 0.4951], ["B", 0.5291, 0.115, 0.8659], ["Nb", 0.6245, 0.9026, 0.8962], ["O", 0.6905, 0.6847, 0.9118], ["O", 0.3202, 0.1083, 0.7341], ["O", 0.7745, 0.8908, 0.6153], ["Nb", 0.5036, 0.7327, 0.622], ["O", 0.5499, 0.4071, 0.5588], ["O", 0.9939, 0.3862, 0.573], ["O", 0.1151, 0.1322, 0.9922], ["B", 0.6587, 0.6852, 0.7298], ["O", 0.3486, 0.4544, 0.8928], ["O", 0.4545, 0.1598, 0.562], ["O", 0.419, 0.9866, 0.9306], ["O", 0.8535, 0.2638, 0.7636], ["O", 0.2108, 0.6009, 0.6981], ["O", 0.0775, 0.1066, 0.9289], ["O", 0.7805, 0.2814, 0.468], ["O", 0.4665, 0.6206, 0.6569], ["Nb", 0.0318, 0.6762, 0.6024], ["O", 0.8738, 0.6769, 0.8562], ["O", 0.5916, 0.3373, 0.8351], ["Nb", 0.019, 0.7396, 0.8597], ["B", 0.7368, 0.8013, 0.6861], ["Nb", 0.6599, 0.9838, 0.6266], ["O", 0.6491, 0.305, 0.9454], ["O", 0.9089, 0.8677, 0.4492], ["B", 0.3627, 0.2932, 0.9594], ["B", 0.8214, 0.8009, 0.6279], ["O", 0.1618, 0.1075, 0.5344], ["O", 0.2911, 0.6413, 0.7955], ["B", 0.6007, 0.3941, 0.9352], ["O", 0.4582, 0.2296, 0.7518], ["B", 0.3686, 0.1794, 0.7595], ["O", 0.1079, 0.0014, 0.8173], ["O", 0.4643, 0.5767, 0.5577], ["B", 0.3899, 0.5451, 0.6556], ["B", 0.5601, 0.6767, 0.4876], ["O", 0.1679, 0.4738, 0.5409], ["B", 0.5538, 0.1878, 0.7411], ["O", 0.0765, 0.2891, 0.7597], ["Nb", 0.3946, 0.8491, 0.9415], ["O", 0.7213, 0.5195, 0.8652], ["B", 0.9682, 0.9009, 0.9564], ["O", 0.9531, 0.4399, 0.7605], ["B", 0.3846, 0.6068, 0.8106], ["O", 0.9128, 0.2057, 0.6375], ["Nb", 0.0467, 0.3859, 0.7225], ["O", 0.8437, 0.346, 0.8312], ["O", 0.4919, 0.9945, 0.5335], ["O", 0.6079, 0.235, 0.5193], ["O", 0.7645, 0.0655, 0.4982], ["Nb", 0.5883, 0.6387, 0.9456], ["B", 0.2541, 0.5026, 0.6985], ["O", 0.08, 0.3089, 0.5005], ["O", 0.9904, 0.5416, 0.6081], ["O", 0.2221, 0.2967, 0.8297], ["B", 0.5044, 0.0614, 0.5618], ["Nb", 0.8102, 0.5128, 0.7491], ["O", 0.5673, 0.0341, 0.59], ["O", 0.416, 0.9191, 0.4801], ["B", 0.5086, 0.2676, 0.8319], ["B", 0.9036, 0.3671, 0.966], ["B", 0.5554, 0.6374, 0.5525], ["O", 0.0318, 0.8872, 0.7751], ["O", 0.8452, 0.9913, 0.8133], ["O", 0.0491, 0.6738, 0.9043], ["Nb", 0.7736, 0.2635, 0.7195], ["Nb", 0.1381, 0.7133, 0.9435], ["O", 0.9548, 0.0732, 0.8833], ["O", 0.0785, 0.716, 0.6526], ["O", 0.4823, 0.7492, 0.4887], ["O", 0.3873, 0.5515, 0.8416], ["B", 0.9056, 0.7864, 0.4741], ["O", 0.7752, 0.8953, 0.6981], ["O", 0.9805, 0.876, 0.8601], ["O", 0.6307, 0.6691, 0.8249], ["O", 0.239, 0.0523, 0.9554], ["O", 0.3882, 0.7743, 0.6037], ["O", 0.9958, 0.5714, 0.5125], ["O", 0.4677, 0.5731, 0.9219], ["O", 0.9945, 0.7538, 0.4925], ["O", 0.6337, 0.2606, 0.7362], ["O", 0.6368, 0.4892, 0.9486], ["Nb", 0.483, 0.2872, 0.5376], ["O", 0.2871, 0.2595, 0.9348], ["B", 0.7923, 0.9248, 0.7898], ["O", 0.1099, 0.5743, 0.4444], ["O", 0.9038, 0.8607, 0.9831], ["O", 0.5924, 0.689, 0.5816], ["B", 0.461, 0.471, 0.5606], ["O", 0.76, 0.1016, 0.6242], ["O", 0.3624, 0.3817, 0.4374], ["O", 0.5079, 0.8147, 0.9038], ["B", 0.2338, 0.0661, 0.7451], ["O", 0.7074, 0.9557, 0.7707], ["O", 0.6283, 0.0244, 0.6737], ["O", 0.3458, 0.5171, 0.6236], ["O", 0.6167, 0.7014, 0.7627], ["O", 0.369, 0.4148, 0.5618], ["B", 0.3955, 0.8105, 0.4801], ["O", 0.5682, 0.084, 0.7376], ["O", 0.9509, 0.751, 0.7144], ["O", 0.8896, 0.3906, 0.505], ["O", 0.3682, 0.8717, 0.9926], ["O", 0.5835, 0.0218, 0.8701], ["B", 0.1653, 0.3867, 0.8362], ["O", 0.3657, 0.3873, 0.9758], ["O", 0.2424, 0.1723, 0.4658], ["O", 0.6013, 0.6405, 0.5192], ["O", 0.876, 0.629, 0.7685], ["O", 0.0259, 0.7115, 0.553], ["O", 0.5326, 0.1624, 0.8325], ["O", 0.1905, 0.4196, 0.7112], ["B", 0.0254, 0.4276, 0.6078], ["O", 0.7954, 0.1047, 0.7232], ["O", 0.6376, 0.1044, 0.9909]]}, "structure_after_r2scan": {"lattice_angstrom": [[12.697, 0.0, 0.0], [0.0, 12.697, 0.0], [0.0, 0.0, 37.11]], "sites_fractional": [["Ga", 0.9924, 0.9768, 0.4315], ["In", 0.2552, 0.26, 0.4208], ["Ga", 0.9967, 0.5158, 0.4344], ["In", 0.2077, 0.7064, 0.4309], ["Ga", 0.5388, 0.0404, 0.421], ["In", 0.7841, 0.2786, 0.4094], ["Ga", 0.5158, 0.5311, 0.4272], ["In", 0.7288, 0.7366, 0.429], ["Sb", 0.1011, 0.3741, 0.3859], ["Sb", 0.3891, 0.1297, 0.3824], ["Sb", 0.1178, 0.8674, 0.3878], ["Sb", 0.3766, 0.6286, 0.3863], ["Sb", 0.6145, 0.3892, 0.3836], ["Sb", 0.8998, 0.1146, 0.3826], ["Sb", 0.6129, 0.8738, 0.3862], ["Sb", 0.8797, 0.6294, 0.3872], ["Ga", 0.0039, 0.2488, 0.3405], ["In", 0.2491, 0.9953, 0.3436], ["Ga", 0.9988, 0.7515, 0.3431], ["In", 0.2464, 0.4943, 0.3446], ["Ga", 0.5034, 0.255, 0.3408], ["In", 0.7499, 0.9992, 0.3429], ["Ga", 0.4935, 0.7481, 0.3427], ["In", 0.7553, 0.5062, 0.3414], ["Sb", 0.1164, 0.125, 0.2994], ["Sb", 0.3836, 0.375, 0.2994], ["Sb", 0.1164, 0.625, 0.2994], ["Sb", 0.3836, 0.875, 0.2994], ["Sb", 0.6164, 0.125, 0.2994], ["Sb", 0.8836, 0.375, 0.2994], ["Sb", 0.6164, 0.625, 0.2994], ["Sb", 0.8836, 0.875, 0.2994], ["Ga", 0.0, 0.0, 0.2566], ["In", 0.25, 0.25, 0.2566], ["Ga", 0.0, 0.5, 0.2566], ["In", 0.25, 0.75, 0.2566], ["Ga", 0.5, 0.0, 0.2566], ["In", 0.75, 0.25, 0.2566], ["Ga", 0.5, 0.5, 0.2566], ["In", 0.75, 0.75, 0.2566], ["Sb", 0.1164, 0.375, 0.2138], ["Sb", 0.3836, 0.125, 0.2138], ["Sb", 0.1164, 0.875, 0.2138], ["Sb", 0.3836, 0.625, 0.2138], ["Sb", 0.6164, 0.375, 0.2138], ["Sb", 0.8836, 0.125, 0.2138], ["Sb", 0.6164, 0.875, 0.2138], ["Sb", 0.8836, 0.625, 0.2138], ["Ga", 0.0, 0.25, 0.1711], ["In", 0.25, 0.0, 0.1711], ["Ga", 0.0, 0.75, 0.1711], ["In", 0.25, 0.5, 0.1711], ["Ga", 0.5, 0.25, 0.1711], ["In", 0.75, 0.0, 0.1711], ["Ga", 0.5, 0.75, 0.1711], ["In", 0.75, 0.5, 0.1711], ["Sb", 0.1164, 0.125, 0.1283], ["Sb", 0.3836, 0.375, 0.1283], ["Sb", 0.1164, 0.625, 0.1283], ["Sb", 0.3836, 0.875, 0.1283], ["Sb", 0.6164, 0.125, 0.1283], ["Sb", 0.8836, 0.375, 0.1283], ["Sb", 0.6164, 0.625, 0.1283], ["Sb", 0.8836, 0.875, 0.1283], ["Ga", 1.0, 0.0007, 0.0869], ["In", 0.253, 0.248, 0.0845], ["Ga", 0.9995, 0.5021, 0.0842], ["In", 0.2457, 0.7514, 0.087], ["Ga", 0.4961, 0.0051, 0.0867], ["In", 0.747, 0.2534, 0.0828], ["Ga", 0.5021, 0.4956, 0.0853], ["In", 0.7496, 0.7487, 0.0861], ["Sb", 0.123, 0.3817, 0.0393], ["Sb", 0.4111, 0.1478, 0.0445], ["Sb", 0.1207, 0.8842, 0.0446], ["Sb", 0.3678, 0.6115, 0.0452], ["Sb", 0.6092, 0.3732, 0.0378], ["Sb", 0.8815, 0.1141, 0.0419], ["Sb", 0.6211, 0.8825, 0.0446], ["Sb", 0.8777, 0.6256, 0.0418], ["Ga", 0.0252, 0.2223, 0.0066], ["In", 0.2722, 0.015, 0.0119], ["Ga", 0.9821, 0.7735, 0.0072], ["In", 0.2603, 0.4943, 0.9901], ["Ga", 0.5713, 0.2379, 0.9795], ["In", 0.7402, 0.0051, 0.9944], ["Ga", 0.4702, 0.7692, 0.0175], ["In", 0.73, 0.5171, 0.9968], ["Nb", 0.7294, 0.7092, 0.8539], ["Nb", 0.6785, 0.1473, 0.4783], ["Nb", 0.358, 0.1199, 0.9129], ["B", 0.3367, 0.5077, 0.8449], ["O", 0.7535, 0.25, 0.6568], ["Nb", 0.2227, 0.5371, 0.577], ["O", 0.9532, 0.9935, 0.9286], ["Nb", 0.9878, 0.3104, 0.7828], ["O", 0.0817, 0.8636, 0.9416], ["Nb", 0.7489, 0.4336, 0.8116], ["O", 0.5726, 0.8757, 0.634], ["O", 0.6954, 0.9604, 0.939], ["Nb", 0.1176, 0.1553, 0.4943], ["O", 0.177, 0.7442, 0.8371], ["B", 0.8448, 0.3545, 0.4755], ["O", 0.7546, 0.4737, 0.7637], ["B", 0.1598, 0.0981, 0.9547], ["O", 0.3511, 0.1875, 0.7882], ["O", 0.2792, 0.7943, 0.4709], ["Nb", 0.9541, 0.7938, 0.7579], ["B", 0.015, 0.0631, 0.9103], ["O", 0.2798, 0.7993, 0.9274], ["Nb", 0.9973, 0.042, 0.8282], ["O", 0.8509, 0.4105, 0.6968], ["Nb", 0.01, 0.4202, 0.5252], ["O", 0.2185, 0.8777, 0.7787], ["O", 0.9989, 0.1793, 0.804], ["O", 0.5312, 0.0551, 0.4735], ["O", 0.1711, 0.0348, 0.7466], ["B", 0.1381, 0.9592, 0.7786], ["O", 0.7581, 0.7635, 0.6473], ["O", 0.4823, 0.1701, 0.8882], ["B", 0.408, 0.3913, 0.4652], ["O", 0.4395, 0.3164, 0.8243], ["O", 0.0972, 0.3823, 0.8087], ["B", 0.7971, 0.1993, 0.6276], ["O", 0.0642, 0.6861, 0.9781], ["Nb", 0.6991, 0.0243, 0.7139], ["O", 0.4851, 0.4638, 0.4702], ["O", 0.4712, 0.7204, 0.9681], ["O", 0.003, 0.3803, 0.64], ["O", 0.8494, 0.4463, 0.9615], ["O", 0.5179, 0.4033, 0.9047], ["O", 0.6037, 0.6347, 0.4518], ["O", 0.6296, 0.7506, 0.6946], ["O", 0.6744, 0.6664, 0.9753], ["B", 0.5844, 0.6869, 0.7832], ["B", 0.3499, 0.2668, 0.8144], ["O", 0.4376, 0.2169, 0.9609], ["O", 0.955, 0.2789, 0.9645], ["O", 0.6589, 0.1281, 0.428], ["O", 0.1025, 0.7271, 0.7404], ["B", 0.9525, 0.2857, 0.6444], ["O", 0.1421, 0.4572, 0.6076], ["O", 0.8799, 0.7668, 0.5993], ["O", 0.2246, 0.5977, 0.9476], ["B", 0.9808, 0.6488, 0.5047], ["O", 0.9705, 0.5725, 0.6928], ["O", 0.8035, 0.744, 0.4771], ["O", 0.241, 0.4842, 0.8291], ["Nb", 0.0503, 0.6947, 0.6877], ["O", 0.2893, 0.0803, 0.8757], ["O", 0.7231, 0.5932, 0.7039], ["O", 0.0274, 0.0684, 0.4671], ["O", 0.886, 0.397, 0.4445], ["B", 0.4746, 0.9848, 0.4948], ["O", 0.026, 0.7152, 0.8], ["O", 0.4791, 0.6701, 0.7784], ["O", 0.7014, 0.8483, 0.8694], ["O", 0.8349, 0.8496, 0.7819], ["O", 0.1512, 0.6689, 0.5839], ["O", 0.3269, 0.5144, 0.6739], ["O", 0.9581, 0.2558, 0.6805], ["B", 0.4502, 0.4855, 0.8986], ["Nb", 0.1827, 0.7386, 0.7867], ["O", 0.3942, 0.3164, 0.4937], ["B", 0.5546, 0.1376, 0.8645], ["Nb", 0.6142, 0.9302, 0.9019], ["O", 0.6828, 0.6551, 0.8966], ["O", 0.3381, 0.1296, 0.7292], ["O", 0.7652, 0.9122, 0.6083], ["Nb", 0.4985, 0.7539, 0.6184], ["O", 0.5202, 0.4169, 0.5566], ["O", 0.9922, 0.394, 0.5744], ["O", 0.1276, 0.1306, 0.9879], ["B", 0.6602, 0.6724, 0.7173], ["O", 0.3635, 0.4675, 0.8769], ["O", 0.436, 0.1714, 0.5582], ["O", 0.4571, 0.976, 0.9222], ["O", 0.8706, 0.2676, 0.7498], ["O", 0.1826, 0.6255, 0.6835], ["O", 0.1012, 0.1099, 0.924], ["O", 0.7754, 0.2693, 0.4693], ["O", 0.4528, 0.6464, 0.6533], ["Nb", 0.0017, 0.6794, 0.5917], ["O", 0.8772, 0.7168, 0.8525], ["O", 0.6151, 0.3713, 0.8176], ["Nb", 0.0254, 0.7539, 0.8525], ["B", 0.7079, 0.8048, 0.6765], ["Nb", 0.6507, 0.0048, 0.6195], ["O", 0.637, 0.3153, 0.9442], ["O", 0.9049, 0.8734, 0.4477], ["B", 0.3623, 0.2925, 0.9525], ["B", 0.8027, 0.8154, 0.6181], ["O", 0.1519, 0.0961, 0.5343], ["O", 0.2987, 0.6503, 0.7802], ["B", 0.5926, 0.4042, 0.9322], ["O", 0.477, 0.2505, 0.7452], ["B", 0.394, 0.1915, 0.7552], ["O", 0.1344, 0.0196, 0.8108], ["O", 0.4586, 0.5938, 0.5457], ["B", 0.3712, 0.5785, 0.647], ["B", 0.5466, 0.68, 0.4798], ["O", 0.1372, 0.4999, 0.5369], ["B", 0.57, 0.2057, 0.7331], ["O", 0.0767, 0.2931, 0.738], ["Nb", 0.406, 0.8461, 0.9438], ["O", 0.7516, 0.5501, 0.8383], ["B", 0.9866, 0.9076, 0.9493], ["O", 0.9708, 0.4523, 0.7488], ["B", 0.3953, 0.6297, 0.796], ["O", 0.8995, 0.2289, 0.6193], ["Nb", 0.024, 0.3883, 0.7044], ["O", 0.876, 0.363, 0.8159], ["O", 0.4662, 0.0027, 0.531], ["O", 0.6017, 0.2369, 0.5145], ["O", 0.7503, 0.0506, 0.4984], ["Nb", 0.5838, 0.6519, 0.9375], ["B", 0.2244, 0.5263, 0.6831], ["O", 0.0679, 0.3054, 0.5033], ["O", 0.9772, 0.5488, 0.6103], ["O", 0.2529, 0.2964, 0.8251], ["B", 0.4813, 0.0716, 0.5582], ["Nb", 0.8433, 0.5407, 0.7281], ["O", 0.5447, 0.0452, 0.5865], ["O", 0.4334, 0.8993, 0.479], ["B", 0.5448, 0.2939, 0.8264], ["B", 0.9007, 0.3625, 0.9629], ["B", 0.5439, 0.6611, 0.5456], ["O", 0.0336, 0.92, 0.7708], ["O", 0.859, 0.0134, 0.8108], ["O", 0.0633, 0.6866, 0.8959], ["Nb", 0.794, 0.2699, 0.7063], ["Nb", 0.1449, 0.7155, 0.9385], ["O", 0.9868, 0.0916, 0.8751], ["O", 0.0448, 0.7425, 0.642], ["O", 0.4482, 0.7155, 0.4723], ["O", 0.4059, 0.5732, 0.8268], ["B", 0.8981, 0.7893, 0.4704], ["O", 0.7428, 0.8947, 0.6929], ["O", 0.0096, 0.8943, 0.8526], ["O", 0.628, 0.7138, 0.8153], ["O", 0.2581, 0.0492, 0.9532], ["O", 0.3859, 0.8021, 0.6001], ["O", 0.9802, 0.5483, 0.4907], ["O", 0.467, 0.5824, 0.9125], ["O", 0.9876, 0.738, 0.4843], ["O", 0.6537, 0.2696, 0.725], ["O", 0.6211, 0.4994, 0.9477], ["Nb", 0.4813, 0.2912, 0.5324], ["O", 0.2926, 0.2533, 0.9266], ["B", 0.8051, 0.9537, 0.786], ["O", 0.1277, 0.5715, 0.4394], ["O", 0.9205, 0.8725, 0.9759], ["O", 0.5774, 0.6998, 0.578], ["B", 0.4397, 0.4911, 0.5526], ["O", 0.7429, 0.1252, 0.6093], ["O", 0.3531, 0.3829, 0.435], ["O", 0.5382, 0.7999, 0.9141], ["B", 0.2531, 0.0828, 0.7392], ["O", 0.7292, 0.9901, 0.764], ["O", 0.6317, 0.0518, 0.6662], ["O", 0.3308, 0.5687, 0.6134], ["O", 0.6461, 0.6771, 0.7535], ["O", 0.3395, 0.4547, 0.5539], ["B", 0.3826, 0.8026, 0.4752], ["O", 0.5748, 0.0993, 0.7318], ["O", 0.9491, 0.8017, 0.7079], ["O", 0.8673, 0.3838, 0.5096], ["O", 0.3828, 0.8821, 0.992], ["O", 0.6026, 0.0419, 0.8685], ["B", 0.197, 0.3886, 0.822], ["O", 0.3613, 0.3888, 0.9673], ["O", 0.2375, 0.172, 0.4673], ["O", 0.5887, 0.689, 0.5139], ["O", 0.8804, 0.6561, 0.7546], ["O", 0.9776, 0.6579, 0.5422], ["O", 0.5845, 0.1983, 0.8356], ["O", 0.1587, 0.4436, 0.6932], ["B", 0.0271, 0.4426, 0.6071], ["O", 0.809, 0.1115, 0.7077], ["O", 0.6315, 0.1199, 0.9928]]}, "definitions": "The barrier for holes is the channel's valence edge less the insulator's, and that for electrons is the insulator's conduction edge less the channel's. By our own rule, the glass's valence edge passes over one filled level for every 20 anions, which in oxides usually puts it 0.2 to 0.7 eV under the highest, and with nitrogen can put it further. Its conduction edge passes over up to as many empty levels that are spread over fewer than ten atoms.", "notes_on_the_results": {"caveats": ["The channel has next to no gap in this calculation, and any that the real one has would lower the barrier for electrons."]}, "run_times": ["r²SCAN and HSE06 on the channel's crystal in our DFT code (8 atoms): 296 s on 16 vCPUs (Intel Xeon).", "melt, quench and vibrations of the glass with PET-MAD, 6 runs (116 atoms): 2,376 to 4,167 s each on 4 vCPUs (AMD EPYC).", "r²SCAN relaxation of the glass in our DFT code, 6 runs (116 atoms): 283 to 1,138 s each on 16 vCPUs (AMD EPYC, Intel Xeon).", "levels of the glass in our DFT code, once with HSE06 and twice with dielectric-dependent PBE0, 6 runs (116 atoms): 295 to 1,042 s each on 16 vCPUs (AMD EPYC, Intel Xeon).", "melt and quench of the insulator on the channel with PET-MAD, 10 runs (280 atoms): 1,260 to 12,471 s each on 16 vCPUs (AMD EPYC).", "r²SCAN relaxation of the stack in our DFT code, 10 runs (280 atoms): 520 to 901 s each on 16 vCPUs (AMD EPYC, Intel Xeon)."]}